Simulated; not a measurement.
{"formula": "Ca3FeScSi3O12", "space_group": "Ia-3", "property": "Bader charges", "method": {"name": "r²SCAN+U (U = 2.5 eV on Fe), with Bader's analysis of the density", "program": "our DFT code", "known_error": "In our tests on over 100 crystals, our DFT code's and VASP's mean charges of an element differed by 0.01 e in the median, and by about 0.3 e at most, in perchlorates, where our DFT code's match a calculation with all the electrons."}, "notes": ["A Bader charge is not an oxidation state: in a salt it's usually smaller, and in an alloy it also counts how the atoms share the space.", "Our own script averages the atoms' charges, and gives any maximum of the density on a bond between two like atoms of a non-metal or metalloid to those atoms.", "The remaining notes are on the crystal's structure and ground state.", "In our tests on oxides, the gap in r²SCAN with a U missed measured ones by 0.5 eV on average, and was about as often too wide as too narrow.", "r²SCAN+U can choose the wrong magnetic order, or give one to a crystal that really has none."], "structure": {"cell": {"a": 12.156}, "sites": [["Ca", "24d", 0.1251, 0, 0.25], ["Fe", "8a", 0, 0, 0], ["Sc", "8b", 0.25, 0.25, 0.25], ["Si", "24d", 0.3767, 0, 0.25], ["O", "48e", 0.0383, 0.0485, 0.656], ["O", "48e", 0.0916, 0.1991, 0.2914]], "relaxed_in": "r²SCAN+U (U = 2.5 eV on Fe)", "starting_structure": "a calculated one from the Materials Project"}, "values": {"mean_charges_e": {"Ca": 1.62, "Fe": 2.0, "Sc": 2.14, "Si": 3.3, "O": -1.57}, "mean_basin_volumes_Å3": {"Ca": 11.2, "Fe": 7.6, "Sc": 8.0, "Si": 2.9, "O": 13.9}}, "ground_state": {"method": "r²SCAN+U", "program": "our DFT code", "energy_above_hull_meV_per_atom": 2, "magnetic_order": "antiferromagnetic"}, "run_times": {"this_property": ["Our DFT code, r²SCAN+U single point with Bader charges (160 atoms, 32 k-points, spin-polarised): 3.6 min on 16 vCPUs (AMD EPYC)."]}}